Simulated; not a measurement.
{"formula": "RbOH·H2O", "space_group": "Cmc2_1", "property": "relaxed structure and formation energy", "method": {"name": "r²SCAN", "program": "dft", "known_error": "On oxides and halides in our tests, it missed measured formation enthalpies by 0.07 eV per atom and volumes by 1% on average. Its competing phases and elements may have used one too. Put on one zero, their energies agreed within 0.13 meV per atom in nine of ten, but about one magnetic run in fifty ended in another state."}, "notes": ["A learned potential took the relaxation's first steps, and DFT finished it. No distortion of lower symmetry was looked for, except any that an order of spins or orbitals brings, so the crystal may be unstable against one.", "The hull is built from a list of measured and predicted phases of these elements, in the same method. Most of those were relaxed by a learned potential and then loosely by DFT, which in a few left the potential's cell as it was.", "The formation energy leaves out zero-point energy, which matters with so much hydrogen.", "A label such as O1 counts that element's sites, in the structure's order.", "The formation energy is relative to bcc Rb, O₂ molecules and H₂ molecules.", "The gap in r²SCAN is typically 20 to 30% too narrow, by our tests."], "values": {"formation_energy_eV_per_atom": -1.292, "energy_above_hull_meV_per_atom": 0, "cohesive_energy_eV_per_atom": 3.53, "band_gap_eV": 5.06, "gap_is_direct": false, "least_direct_gap_eV": 5.1, "density_g_per_cm3": 2.91, "volume_Å3_per_atom": 11.47, "magnetic_order": "none", "dimensions_of_bonding": 3, "is_polar": true, "nearest_neighbours_Å": {"O–H": 0.97, "Rb–O": 2.93}, "neighbours": {"Rb": "10 O at 2.93 to 3.48 Å", "O1": "2 H at 1.01 Å (106° apart) and 5 Rb at 2.93 to 3.40 Å", "O2": "1 H at 0.97 Å and 5 Rb (2 at 2.99, 2 at 3.44 and 1 at 3.48 Å, the nearest two 90° apart)", "H1": "1 O at 0.97 Å, facing 1 O at 2.11 Å (O–H···O 178°)", "H2": "1 O at 1.01 Å, facing 1 O at 1.59 Å (O–H···O 178°)"}, "lowest_mixture_of_other_formulas": [{"formula": "RbOH·2H2O", "space_group": "P4mm", "share_of_atoms": 0.75, "formation_energy_eV_per_atom": -1.221, "structure_is_from": "our own calculations"}, {"formula": "RbOH", "space_group": "Cmc2_1", "share_of_atoms": 0.25, "formation_energy_eV_per_atom": -1.408, "structure_is_from": "the Materials Project"}], "energy_above_that_mixture_meV_per_atom": -24}, "measured": ["Measured on RbOH(H2O) (phase not stated): formation enthalpy -177.8 kcal/mol (298 K)."], "structure": {"cell": {"a": 4.225, "b": 10.909, "c": 5.973}, "sites": [["Rb", "4a", 0, 0.1526, 0], ["O", "4a", 0, 0.1592, 0.4905], ["O", "4a", 0, 0.4666, 0.1015], ["H", "4a", 0, 0.4892, 0.2582], ["H", "8b", 0.1914, 0.1088, 0.5355]], "relaxed_in": "r²SCAN", "before_relaxation": {"source": "a calculated one from the Materials Project", "space_group": "Cmc2_1", "cell": {"a": 4.221, "b": 10.875, "c": 5.94}, "sites": [["Rb", "4a", 0, 0.1537, 0], ["O", "4a", 0, 0.1586, 0.4908], ["O", "4a", 0, 0.4666, 0.0989], ["H", "4a", 0, 0.4896, 0.257], ["H", "8b", 0.193, 0.1079, 0.5348]]}}, "notes_on_the_results": {"notes": ["The strongest bonds, judged by their lengths, form a three-dimensional network, which would be layers without the Rb–O bonds of 3.40 Å or more.", "Another structure of this formula, one built by analogy with a form of KO₂H₃, in space group P2_1/c, lies 1 meV per atom below the crystal, which counts as a tie, and has nearly the same volume.", "The relaxed crystal is itself among the listed phases, one from the Materials Project, and the Materials Project or the COD lists a sample in its space group.", "No moments survive from a start with parallel spins.", "The band gap is indirect, from a point near k = (0.31, 1, 0.04) to Γ. The least direct gap lies at Γ. Here k is in the reciprocal axes of the conventional cell."]}, "run_times": {"relaxation_and_ground_state": ["r²SCAN single point, 2 runs (12 atoms): 8 s (72 k-points, spin-polarised) and 13 s (300 k-points) on 4 vCPUs (AMD EPYC).", "r²SCAN relaxation (12 atoms, 72 k-points, 6 steps): 11 s on 4 vCPUs (AMD EPYC).", "r²SCAN single point with band energies, 2 runs (12 atoms, 80 k-points): 8 s (bands at 12 k-points) and 17 s (bands at 84 k-points) on 4 vCPUs (AMD EPYC).", "Together these used 3.8 vCPU-minutes."]}}